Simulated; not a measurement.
{"material": "amorphous SiO₂/largely crystalline HfO₂ with an oxide layer of 50% Mo and 50% P", "family": "dipole layers between amorphous silica and largely crystalline hafnia", "design": {"dopant": "Mo", "codopant": "P", "share": 50}, "added_cations_1e14_per_cm2": {"Mo": 3.63, "P": 3.63}, "method": "Learned potentials made this structure. NEP89 quenched the two films, and PET-MAD relaxed them, and then, with every mass set to 25 u, melted the middle of the stack at 5000 K, held it at 3200 K for 4.5 ps, cooled it to 1400 K in 9 ps and then to 100 K, and relaxed it. r²SCAN at 500 eV (PAW, Γ point, dipole correction) then relaxed it for up to 12 steps, towards 0.12 eV/Å. Atoms tagged 0 stayed where the potentials put them, and those tagged 2 moved as one body. The undoped stacks' and crystalline oxides' values were calculated beforehand in the DFT code, with the same PAW files. A threshold shift is the vacuum step of a blank, which is the same stack with a layer of HfO₂, less this stack's. In trials with P alone, no chain of bonds joined the silica to the hafnia in 3 of 16 cells. The shift of such a cell is that of two separate faces with the oxide between them, and not of a bonded gate stack.", "check_against_measurements": "This method missed its check: for six elements, differences between mean shifts were 0.32 V off, where 0.25 was allowed and predicting no change gives 0.44. That supports a large change's direction, and not its size. The other quantities are unchecked. No measured shift was compared for Mo. No measured shift was compared for P.", "limits": "There is no silicon channel, gate metal or fixed charge, and the layer was put at the interface by hand. The potentials have no explicit long-range electrostatics. PET-MAD's energies favour large dipoles more than r²SCAN's do, so it probably exaggerates differences between layers. The slab's free faces can set its gap. The melt's height is fixed by an assumed volume for each oxide, which the added thickness mostly repeats.", "note": "This is one small glass. Its step scatters from glass to glass by 0.6 to 1.2 V, depending on the layer, so only the mean of many is a prediction. A state's shares are as the DFT code divides it among the atoms, and another division would give other shares.", "zero_of_the_shifts": "The blank only adds HfO₂ to HfO₂, which should shift nothing, yet its vacuum step lies 0.26 ± 0.05 V from that of the stack with no layer, for an unknown cause. So the zero of these shifts is unsure by about that much, and those from the blank were mostly more negative than the measured ones.", "threshold_shift_of_all_cells_V": {"mean": -0.335, "standard_error": 0.084, "cells": 124, "mean_from_the_stack_with_no_layer": -0.061}, "r2SCAN": {"vacuum_step_hafnia_less_silica_eV": -1.328, "slab_gap_eV": 1.59, "highest_filled_state_shares": {"O": 0.95, "Si": 0.0, "Hf": 0.04, "Mo": 0.0, "P": 0.01}, "lowest_empty_state_shares": {"O": 0.37, "Si": 0.0, "Hf": 0.02, "Mo": 0.6, "P": 0.01}, "threshold_shift_V": -0.265, "largest_force_left_eV_per_angstrom": 0.107, "dopants": {"Mo": {"effective_coordination_number": 3.71, "oxygen_bond_angstrom": 1.777, "share_of_its_oxygens_on_Si": 0.0, "share_of_its_oxygens_on_Hf": 0.31}, "P": {"effective_coordination_number": 3.89, "oxygen_bond_angstrom": 1.535, "share_of_its_oxygens_on_Si": 0.12, "share_of_its_oxygens_on_Hf": 0.44}}, "Si_O_Si_bridges": 47, "oxygens_on_one_Si": 2, "O_O_bonds": 0}, "structure_from_the_learned_potentials": {"cell_angstrom": [10.5, 10.5, 30.0], "elements": "O O O Si O Si O Si O O O Si Si O Si O Si O O Si O O O Si Si O O O Si Si O Si O Si O Si O Si O Si O O Si O Si O O O O Si O O O O O O O O O O Si O Si O Si O O O O O Si O O O O O Hf O Hf Hf Hf Hf O O O O Hf O O Hf O O Hf O O Hf O O Hf O O O Hf O O O O Hf O Hf Hf O O O Hf O Hf O Hf O Hf O O Hf O O O O O O O O O O Hf Hf O Hf O Hf O O Hf O Mo O O O O Mo O O O O O Mo O O P O P Mo O O O O P O O P O O O O", "tags": "000101100101110000010110110111000110101010011011010010101100001101010001111121112211212122222212221121112121221222111212111222212112112122122112111111111111111111111111111111", "positions_angstrom": [[5.747, 2.725, 7.388], [1.735, 3.892, 5.419], [0.318, 4.396, 7.566], [6.341, 2.996, 8.834], [6.294, 5.914, 7.248], [4.928, 3.641, 11.264], [1.498, 3.969, 10.048], [0.259, 4.372, 5.939], [9.318, 0.576, 5.158], [7.861, 5.595, 11.942], [5.131, 6.697, 5.152], [9.725, 8.814, 10.955], [0.597, 4.977, 9.121], [0.837, 1.985, 11.616], [8.843, 1.992, 5.818], [10.344, 5.91, 5.535], [7.461, 5.685, 8.35], [9.013, 8.357, 5.798], [1.593, 8.544, 7.522], [6.658, 9.05, 10.783], [6.5, 4.325, 5.197], [5.665, 9.016, 9.504], [10.077, 10.112, 11.87], [5.953, 2.95, 5.799], [1.577, 7.98, 9.024], [6.268, 7.758, 11.715], [3.918, 0.04, 8.385], [9.868, 5.284, 10.23], [9.418, 5.886, 11.7], [4.252, 8.961, 8.737], [9.634, 3.344, 5.328], [9.035, 6.769, 6.0], [1.346, 0.962, 8.19], [1.823, 3.256, 11.478], [5.992, 2.596, 11.924], [6.416, 5.857, 5.619], [0.359, 8.661, 9.818], [2.049, 9.017, 6.039], [6.899, 1.707, 9.627], [10.226, 0.905, 8.221], [6.921, 6.374, 9.697], [4.352, 7.884, 7.491], [3.193, 3.701, 6.148], [1.398, 6.372, 8.97], [6.522, 6.213, 11.274], [0.735, 9.336, 5.182], [3.023, 8.388, 9.662], [5.292, 5.203, 11.642], [9.304, 1.963, 7.387], [6.992, 1.496, 11.25], [8.743, 6.346, 7.572], [9.842, 10.011, 7.494], [1.635, 4.074, 12.917], [4.4, 3.028, 5.234], [8.227, 8.941, 10.33], [3.531, 5.275, 6.628], [5.097, 3.609, 9.658], [3.43, 3.098, 11.569], [7.236, 1.981, 5.483], [2.794, 10.474, 6.147], [9.833, 9.723, 5.894], [7.792, 6.409, 5.044], [9.958, 1.153, 11.346], [8.508, 1.77, 11.756], [3.943, 6.858, 6.255], [9.804, 1.033, 9.74], [7.516, 4.09, 8.667], [9.788, 7.448, 11.824], [2.828, 7.73, 5.441], [3.059, 2.506, 7.27], [2.815, 0.906, 7.499], [6.514, 10.471, 11.564], [9.144, 4.305, 17.351], [2.184, 5.478, 21.024], [7.467, 2.739, 19.386], [4.379, 2.36, 19.022], [0.454, 5.634, 24.525], [1.056, 9.535, 16.126], [7.573, 1.369, 20.833], [0.614, 1.681, 20.725], [2.204, 8.299, 23.421], [7.452, 5.635, 24.525], [7.558, 10.47, 19.303], [0.135, 2.803, 19.043], [7.454, 6.887, 22.942], [4.303, 6.712, 16.71], [9.203, 8.298, 23.424], [5.791, 0.335, 21.069], [7.451, 4.163, 23.138], [5.7, 3.048, 23.427], [0.452, 9.414, 23.138], [9.201, 4.487, 24.953], [7.454, 0.383, 24.531], [7.451, 1.637, 22.95], [9.431, 0.32, 20.921], [0.453, 0.382, 24.532], [5.707, 9.736, 24.953], [2.203, 4.485, 24.955], [0.732, 4.098, 17.5], [1.926, 0.109, 21.186], [7.455, 9.416, 23.134], [5.67, 8.001, 21.183], [7.389, 6.588, 20.856], [7.383, 5.207, 19.36], [5.698, 1.679, 24.904], [2.325, 8.044, 21.256], [2.201, 6.927, 24.893], [9.189, 9.209, 19.7], [5.702, 6.93, 24.895], [3.951, 5.635, 24.523], [3.873, 1.295, 20.848], [3.949, 4.162, 23.135], [9.201, 9.734, 24.956], [9.204, 1.677, 24.904], [3.791, 6.504, 20.888], [9.205, 5.525, 21.102], [0.497, 6.521, 20.79], [2.2, 1.675, 24.906], [5.768, 3.947, 19.548], [5.7, 4.489, 24.949], [2.083, 9.377, 19.677], [5.587, 2.806, 21.247], [6.042, 3.985, 17.272], [2.2, 3.045, 23.43], [0.452, 6.886, 22.94], [3.953, 6.888, 22.94], [2.205, 9.733, 24.951], [3.198, 7.448, 18.891], [9.205, 6.928, 24.897], [9.115, 8.038, 21.331], [3.685, 0.938, 16.963], [0.452, 1.635, 22.948], [9.274, 2.823, 21.288], [4.128, 7.57, 14.076], [9.201, 3.047, 23.429], [9.097, 4.1, 19.643], [3.95, 1.636, 22.948], [5.705, 8.299, 23.421], [5.555, 5.458, 20.987], [3.955, 0.382, 24.531], [3.957, 9.415, 23.137], [7.542, 7.926, 19.335], [5.907, 9.347, 19.663], [0.453, 4.162, 23.138], [7.512, 4.344, 16.393], [7.221, 4.922, 14.842], [9.863, 2.135, 13.975], [0.258, 5.327, 19.058], [7.438, 6.348, 16.986], [7.34, 8.111, 16.876], [8.06, 2.558, 15.771], [0.562, 4.328, 15.276], [9.034, 8.96, 17.388], [4.114, 5.272, 18.846], [4.15, 4.924, 14.466], [10.294, 10.338, 16.861], [3.998, 9.926, 19.637], [8.948, 0.253, 15.496], [3.23, 1.866, 17.996], [0.24, 10.422, 18.654], [0.822, 4.919, 13.921], [3.434, 6.346, 14.972], [10.413, 1.792, 16.477], [2.321, 1.196, 19.106], [10.058, 5.267, 13.103], [2.496, 3.133, 17.521], [9.301, 1.786, 15.276], [7.23, 8.405, 15.232], [5.885, 8.868, 17.576], [3.418, 6.268, 17.91], [2.165, 5.769, 17.161], [2.288, 2.67, 21.326], [1.653, 6.225, 14.169], [0.445, 8.088, 19.477]]}, "structure_after_r2SCAN": {"cell_angstrom": [10.5, 10.5, 30.0], "elements": "O O O Si O Si O Si O O O Si Si O Si O Si O O Si O O O Si Si O O O Si Si O Si O Si O Si O Si O Si O O Si O Si O O O O Si O O O O O O O O O O Si O Si O Si O O O O O Si O O O O O Hf O Hf Hf Hf Hf O O O O Hf O O Hf O O Hf O O Hf O O Hf O O O Hf O O O O Hf O Hf Hf O O O Hf O Hf O Hf O Hf O O Hf O O O O O O O O O O Hf Hf O Hf O Hf O O Hf O Mo O O O O Mo O O O O O Mo O O P O P Mo O O O O P O O P O O O O", "tags": "000101100101110000010110110111000110101010011011010010101100001101010001111121112211212122222212221121112121221222111212111222212112112122122112111111111111111111111111111111", "positions_angstrom": [[5.747, 2.725, 7.388], [1.735, 3.892, 5.419], [0.318, 4.396, 7.566], [6.34, 3.0, 8.829], [6.294, 5.914, 7.248], [4.927, 3.643, 11.241], [1.494, 3.934, 9.971], [0.259, 4.372, 5.939], [9.318, 0.576, 5.158], [7.835, 5.572, 11.88], [5.131, 6.697, 5.152], [9.71, 8.817, 10.935], [0.6, 4.98, 9.096], [0.868, 1.924, 11.532], [8.843, 1.992, 5.818], [10.344, 5.91, 5.535], [7.461, 5.685, 8.35], [9.013, 8.357, 5.798], [1.593, 8.544, 7.522], [6.652, 9.052, 10.768], [6.5, 4.325, 5.197], [5.663, 9.014, 9.49], [10.063, 10.098, 11.872], [5.953, 2.95, 5.799], [1.579, 7.982, 9.025], [6.272, 7.761, 11.7], [3.918, 0.04, 8.385], [9.857, 5.282, 10.178], [9.38, 5.886, 11.63], [4.249, 8.961, 8.733], [9.634, 3.344, 5.328], [9.035, 6.769, 6.0], [1.346, 0.962, 8.19], [1.84, 3.194, 11.372], [5.994, 2.604, 11.897], [6.416, 5.857, 5.619], [0.357, 8.662, 9.812], [2.049, 9.017, 6.039], [6.873, 1.695, 9.604], [10.226, 0.905, 8.221], [6.904, 6.39, 9.675], [4.352, 7.884, 7.491], [3.193, 3.701, 6.148], [1.405, 6.373, 8.97], [6.495, 6.218, 11.248], [0.735, 9.336, 5.182], [3.023, 8.386, 9.661], [5.264, 5.211, 11.615], [9.304, 1.963, 7.387], [6.972, 1.486, 11.224], [8.743, 6.346, 7.572], [9.842, 10.011, 7.494], [1.626, 4.075, 12.749], [4.4, 3.028, 5.234], [8.218, 8.957, 10.307], [3.531, 5.275, 6.628], [5.104, 3.635, 9.638], [3.44, 3.046, 11.492], [7.236, 1.981, 5.483], [2.794, 10.474, 6.147], [9.833, 9.723, 5.894], [7.792, 6.409, 5.044], [9.949, 1.135, 11.334], [8.49, 1.748, 11.708], [3.943, 6.858, 6.255], [9.786, 0.994, 9.73], [7.516, 4.09, 8.667], [9.751, 7.441, 11.786], [2.828, 7.73, 5.441], [3.059, 2.506, 7.27], [2.815, 0.906, 7.499], [6.489, 10.468, 11.551], [9.212, 4.254, 17.038], [2.254, 5.447, 20.665], [7.538, 2.698, 19.018], [4.454, 2.309, 18.659], [0.524, 5.598, 24.146], [1.176, 9.421, 15.711], [7.651, 1.32, 20.451], [0.696, 1.652, 20.374], [2.275, 8.262, 23.041], [7.523, 5.598, 24.146], [7.633, 10.423, 18.92], [0.207, 2.772, 18.696], [7.524, 6.851, 22.562], [4.441, 6.653, 16.371], [9.273, 8.262, 23.044], [5.87, 0.283, 20.683], [7.521, 4.127, 22.758], [5.77, 3.011, 23.048], [0.522, 9.377, 22.758], [9.272, 4.45, 24.573], [7.524, 0.346, 24.152], [7.521, 1.6, 22.57], [9.525, 0.281, 20.495], [0.523, 0.345, 24.152], [5.778, 9.699, 24.573], [2.273, 4.448, 24.576], [0.832, 4.083, 17.202], [2.009, 0.072, 20.8], [7.526, 9.379, 22.755], [5.741, 7.96, 20.784], [7.45, 6.55, 20.475], [7.445, 5.169, 18.986], [5.768, 1.643, 24.524], [2.398, 8.006, 20.872], [2.271, 6.891, 24.514], [9.262, 9.158, 19.307], [5.773, 6.893, 24.516], [4.022, 5.598, 24.144], [3.945, 1.249, 20.477], [4.02, 4.125, 22.756], [9.271, 9.697, 24.576], [9.274, 1.641, 24.524], [3.866, 6.455, 20.531], [9.273, 5.502, 20.732], [0.572, 6.5, 20.428], [2.27, 1.638, 24.527], [5.833, 3.897, 19.191], [5.77, 4.452, 24.57], [2.178, 9.339, 19.296], [5.665, 2.754, 20.876], [6.057, 3.916, 16.936], [2.271, 3.008, 23.051], [0.523, 6.85, 22.561], [4.023, 6.851, 22.561], [2.275, 9.696, 24.571], [3.3, 7.426, 18.515], [9.275, 6.891, 24.518], [9.173, 8.015, 20.94], [3.756, 0.934, 16.57], [0.523, 1.598, 22.569], [9.337, 2.778, 20.917], [4.201, 7.378, 13.701], [9.271, 3.01, 23.05], [9.161, 4.068, 19.291], [4.02, 1.599, 22.569], [5.776, 8.262, 23.042], [5.629, 5.412, 20.628], [4.025, 0.345, 24.151], [4.028, 9.378, 22.758], [7.622, 7.877, 18.928], [5.977, 9.307, 19.269], [0.523, 4.125, 22.759], [7.567, 4.233, 16.108], [7.32, 4.7, 14.516], [9.877, 2.234, 13.753], [0.344, 5.314, 18.713], [7.497, 6.264, 16.588], [7.399, 8.028, 16.498], [8.098, 2.388, 15.615], [0.629, 4.311, 15.089], [9.105, 8.873, 16.975], [4.181, 5.226, 18.496], [4.081, 4.756, 14.217], [10.398, 10.2, 16.452], [4.078, 9.9, 19.241], [9.079, 0.165, 15.065], [3.306, 1.836, 17.625], [0.37, 10.352, 18.203], [0.84, 4.926, 13.742], [3.48, 6.243, 14.689], [10.492, 1.658, 16.164], [2.389, 1.159, 18.719], [10.033, 5.248, 13.007], [2.585, 3.122, 17.178], [9.348, 1.72, 15.012], [7.329, 8.35, 14.856], [5.95, 8.804, 17.185], [3.531, 6.239, 17.555], [2.283, 5.768, 16.783], [2.366, 2.636, 20.944], [1.666, 6.23, 13.946], [0.523, 8.06, 19.097]]}, "run_times": ["melt and quench of 2 cells with the learned potential PET-MAD, 64 runs (174 atoms): 2,265 to 5,448 s each on 4 vCPUs (AMD EPYC, Intel Xeon).", "r²SCAN relaxation, 127 runs (174 atoms): 117 to 1,138 s each on 16 vCPUs (AMD EPYC, Intel Xeon).", "HSE06 single point, 4 runs (174 atoms): 547 to 857 s each on 16 vCPUs (AMD EPYC)."]}